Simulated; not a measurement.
{"formula": "Ba3Cr2TaO9", "space_group": "Ama2", "property": "orbital make-up of the electronic states", "method": {"name": "r²SCAN+U (U = 1 eV on Cr), with Löwdin's projections of the states", "program": "our DFT code", "known_error": "In our tests on eleven compounds of Cr to Ni, VASP's U, which acts on other orbitals than our DFT code's, gave the d states 1 to 9 points more of the valence edge, in one made the lowest empty state another band's, and moved the d states' centre up by up to 0.4 eV and the anion's p down by up to 0.6 in the five where those were compared, while another choice of orbitals often changes a share by 10 to 60% of itself."}, "notes": ["Our DFT code projects the states on free atoms' orbitals, made orthogonal by Löwdin's method, and our own script averages over energy, so counts and shares are approximate.", "A shell's centre is the mean energy of the middle 80% of its filled states, over all its element's atoms, and its marks are the means around their 10% and 90% points. Its count includes its share of the bonds, so a formally empty shell has one too.", "What a shell has below the lowest energy that is counted, as in the 2s bands of N, O and F, is left out, so its count can be short.", "Energies are from the valence-band top, and states are counted down to −12 eV, or −17 for Ba 5p. A shell may have gaps between its marks, so its centre is a mean and needn't be a level. Weight in a distant band can pull a mark far out, and the centre too.", "The U lowers the filled states of the shell that it acts on and raises the empty ones, so these figures depend on its size.", "The shares of the highest filled and the lowest empty state are means over any states that are degenerate with them. Those within 0.3 eV can differ, since a flatter band nearby can outweigh that state.", "The rest of the states lies in shells that aren't named, such as most elements' outer s, or in no orbital, as between the atoms. Most metals' empty p shells aren't projected on, so their neighbours' counts and shares take in part of that weight.", "The empty d shell of Ba is projected on for the shares, and not for the counts.", "The d shell of Ba is wide enough to take in part of the neighbours' states, so its weight in the filled states can be too high.", "These states are calculated without spin–orbit coupling, which would split Ba 5p and Ta 5d.", "The remaining notes are on the crystal's structure and ground state.", "The crystal's structure is within 0.1 Å of space group P6_3/mmc.", "r²SCAN+U can choose the wrong magnetic order, or give one to a crystal that really has none.", "With a U, an order of the d orbitals can distort a crystal far more than it really does."], "caution": "The crystal's structure or ground state is in some doubt; see the notes after the results.", "structure": {"cell": {"a": 14.053, "b": 9.918, "c": 5.709}, "sites": [["Ba", "4b", 0.25, 0.0013, 0], ["Ba", "8c", 0.0973, 0.1668, 0.4973], ["Cr", "8c", 0.1584, 0.3341, 0.9995], ["Ta", "4a", 0, 0, 0.9986], ["O", "4b", 0.25, 0.2592, 0.2201], ["O", "4b", 0.25, 0.2621, 0.7822], ["O", "4b", 0.25, 0.4814, 0.997], ["O", "8c", 0.0808, 0.1648, 0.9961], ["O", "8c", 0.0807, 0.4169, 0.2464], ["O", "8c", 0.0808, 0.4177, 0.7435]], "relaxed_in": "r²SCAN+U (U = 1 eV on Cr)", "starting_structure": "a guess, made by putting other elements into another crystal's structure, and relaxing or resizing it with learned potentials"}, "values": {"filled_shells": {"Ba 5p": {"electrons_per_atom": 5.9, "centre_eV": -11.22, "lower_mark_eV": -11.5, "upper_mark_eV": -9.7}, "Cr 3d": {"electrons_per_atom": 4.0, "centre_eV": -2.67, "lower_mark_eV": -5.0, "upper_mark_eV": -0.2}, "Ta 5d": {"electrons_per_atom": 2.5, "centre_eV": -4.46, "lower_mark_eV": -6.1, "upper_mark_eV": -2.7}, "O 2p": {"electrons_per_atom": 5.1, "centre_eV": -2.96, "lower_mark_eV": -5.1, "upper_mark_eV": -1.2}}, "shares_within_0.3_eV_of_the_valence_band_top_percent": {"Cr 3d": 57, "O 2p": 37, "Ba 5d": 3, "Ta 5d": 1, "the rest": 3}, "shares_within_0.3_eV_of_the_conduction_band_bottom_percent": {"Cr 3d": 55, "O 2p": 37, "Ba 5d": 3, "Ta 5d": 1, "the rest": 3}, "shares_of_the_highest_filled_state_percent": {"O 2p": 48, "Cr 3d": 45, "Ba 5d": 2, "Ta 5d": 1, "the rest": 4}, "shares_of_the_lowest_empty_state_percent": {"Cr 3d": 57, "O 2p": 33, "Ba 5d": 4, "Ta 5d": 2, "the rest": 4}}, "ground_state": {"method": "r²SCAN+U", "program": "our DFT code", "energy_above_hull_meV_per_atom": 13, "magnetic_order": "antiferromagnetic"}, "notes_on_the_results": {"notes": ["The highest energy at which Ba 5p holds most of the states is −10.77 eV, and the next band begins 4.90 eV above that.", "The remaining notes are on the crystal's structure and ground state.", "The crystal's relaxation began in space group P6_3/mmc with 30 atoms in the primitive cell, and didn't keep that symmetry.", "The electrons with a U may settle in several states, and this is the lowest that a search found in this cell.", "In our tests on oxides of tetravalent or pentavalent Cr, so narrow a gap in r²SCAN with a U was typically a quarter of HSE06's. So it may be several times too narrow, though the only one that we could set against measurement was too wide."]}, "run_times": {"this_property": ["Our DFT code, r²SCAN+U single point with density of states, 2 runs (30 atoms, 108 k-points, 484-point k-mesh for the density of states, spin-polarised): 13 to 19 min each on 16 vCPUs (AMD EPYC).", "Of these, the runs added for the analysis of the shells (methods run: r²SCAN+U) used 3.6 vCPU-hours.", "Of these, the runs added for the analysis of the band edges (methods run: r²SCAN+U) used 5.0 vCPU-hours.", "A calculation may also rest on runs that weren't added for it."]}}